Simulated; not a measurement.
{"formula": "Sc3IrGe3", "space_group": "Cmcm", "property": "optical response and colour of a metal", "method": {"name": "r²SCAN", "program": "dft", "known_error": "In our tests on 21 metals, its reflectance near 633 nm missed the measured one by 4 percentage points in the median, but by 19 to 28 in copper, TiN and AuAl₂, and in an earlier test by 38 in VN."}, "notes": ["The spectrum is that of independent particles, without local fields or spin–orbit coupling. The free electrons' damping isn't calculated, but taken as 0.1 eV. The transitions between bands are smeared by 0.1 eV, and their lifetimes, which would smooth peaks and dips, are left out.", "A reflectance is a flat surface's at normal incidence, and the colour is that of its mirror reflection in daylight. They and ε are means over polarisations. The film is free-standing and has that mean ε, and the sunlight is AM1.5G. The sphere is far smaller than the wavelength, and a value for a range is a mean over photon energy.", "The lowest plasmon is taken as the first energy at which ε₁ rises through zero with an ε₂ under 2, or under 5 if that zero is sharp. The strongest peak of energy loss can lie far higher. Over 8 eV ε₁ often grazes zero, so the plasmon can be many eV wide, and another zero could have counted. Its energy hasn't been tested against measurement."], "caution": "The crystal's structure or ground state is in some doubt; see the notes after the results.", "structure": {"cell": {"a": 3.973, "b": 9.897, "c": 12.838}, "sites": [["Sc", "4c", 0, 0.0127, 0.25], ["Sc", "8f", 0, 0.2959, 0.0988], ["Ir", "4a", 0, 0, 0], ["Ge", "4c", 0, 0.7404, 0.25], ["Ge", "8f", 0, 0.4208, 0.5995]], "relaxed_in": "r²SCAN", "starting_structure": "a calculated one from the Alexandria database"}, "values": {"unscreened_plasma_energy_of_free_electrons_eV": 2.53, "least_unscreened_plasma_energy_over_polarisations_eV": 2.35, "polarisation_of_plasmon_and_onset": "along a", "lowest_plasmon_eV": 17.3, "interband_onset_eV": null, "reflectance_percent": {"450 nm": 43, "550 nm": 46, "633 nm": 45, "650 nm": 46}, "permittivity_at_633_nm": {"ε1": 4.3, "ε2": 15}, "interband_ε2": {"0.5 eV": 51, "0.75 eV": 28, "1 eV": 22, "1.25 eV": 26, "1.5 eV": 22, "2 eV": 15, "3 eV": 13, "5 eV": 12}, "colour_CIELAB": {"L*": 73, "a*": -2, "b*": 3, "C*": 3}, "sunlight_absorbed_by_an_opaque_piece_percent": 50, "daylight_through_a_10_nm_film_percent": 28, "width_of_hyperbolic_range_eV": 0.0, "absorption_of_a_small_sphere_in_water_um2_per_um3": {"400 to 700 nm": 14, "700 to 1350 nm": 5.9}, "mean_interband_ε2_from_800_to_2500_nm": 27}, "ground_state": {"method": "r²SCAN", "program": "dft", "energy_above_hull_meV_per_atom": 79, "magnetic_order": "none"}, "notes_on_the_results": {"notes": ["The free electrons' plasma energy is 2.53 eV (2.6 along a, 2.4 along b and 2.6 along c). The plasmon is given for light polarised along a, where the crystal conducts best. That polarisation's ε₁ first rises through zero at 0.75 eV, but with an ε₂ of 30 that is too damped to count as a plasmon. The lowest zero that is sharp, or has little loss, is the plasmon at 17.30 eV.", "For light polarised along a, the ε₂ of the transitions between bands is already over 1 at 0.3 eV, the lowest energy that is looked at, so no onset is given. A clear window, in which it stays under 1 just above the plasmon, is looked for only where the plasmon lies under 5 eV.", "At 633 nm, by axis, ε is 8.4 + 13i along a, 4.2 + 13i along b and 0.41 + 20i along c. Depending on the polarisation, it reflects 41% along a, 42% along b and 53% along c, a contrast of 12 points.", "The absorption of a small sphere of it in water has no strong, clear peak between 0.5 and 5 eV, but rises to 44 μm² per μm³ by 5 eV. The sphere's plasmon needs ε₁ near −3.5 and a small ε₂.", "From 0.60 eV to 1.04 eV, ε₁ is negative for one polarisation and positive for another, and that is the widest of several such stretches. But to count as hyperbolic it has to be larger in size than ε₂ in both, and no such range is 0.05 eV wide. Within that stretch it comes nearest at 0.87 eV, where ε is 5.3 + 25i along a, −8.2 + 23i along b and 9.6 + 27i along c.", "The remaining notes are on the crystal's structure and ground state.", "Another structure of this formula, one built by analogy with a form of Sc₃IrSi₃, in space group Pnma, lies 59 meV per atom below the crystal."]}, "run_times": {"this_property": ["r²SCAN single point with independent-particle optics (14 atoms, 288 k-points, 144-point k-mesh for the optics, 208 bands, k·p interpolation between the k-points): 4.3 min on 4 vCPUs (Intel Xeon)."]}}